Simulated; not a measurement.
{"material": "α-FeSi₂ on AlGaN₂(000-1)", "family": "contacts to nitride semiconductors", "design": {"semiconductor": "AlGaN2", "face": "(000-1)", "contact": "alpha-FeSi2"}, "name": "α-FeSi₂ on AlGaN₂(000-1)", "semiconductor": "AlGaN2", "semiconductor_face": "(000-1)", "contact": "alpha-FeSi2", "contact_structure": "tetragonal", "contact_space_group": "P4/mmm", "spin": "none, so any magnetic order is left out", "terminating_element": null, "segregated_element": null, "method": "Periodic cells of alternating semiconductor and contact, each with two interfaces and its own orientation of the contact, which takes the strain. The learned potential PET-MAD chose each cell's endings and arrangement. Our DFT code then relaxed all but the semiconductor's middle in r²SCAN (PAW, 480 eV). A barrier joins r²SCAN's Fermi level to the bulk's HSE06 band edges through the electrostatic potential in that middle, with spin–orbit coupling in the valence edge. It is the named face's, and the interface energy is the mean of that face's and the opposite one's. The interface energy is against the bulk semiconductor and the strained contact, whose strain energy is the learned potential's, at the chemical potentials given, which are in the middle of any range that is left free, and against the pure element for any added atoms. That with no reservoir has each cell at the potentials that favour it least, of those that the two crystals allow with the difference between the two mixed elements held as given. A relaxation has settled once its forces are under 0.12 eV/Å and the next step promises under 0.03 eV, or once they are under 0.35 eV/Å and two steps have gained under 0.03 eV.", "check_against_measurements": {"summary": "This method failed its comparison with measurements on such contacts. Against published electron barriers of 13 contacts on GaN and AlN, it was 1.16 eV off (root mean square), though studies of n-type and p-type layers differ by more than that among themselves. Within one study, the difference between two contacts was 1.00 eV off, which is worse than the 0.42 eV of predicting none. AlGaN₂, BN, most compounds and interface energies are unchecked. That comparison came before the search was made to favour stoichiometric faces, and a rerun of most of its cases was still worse than predicting none. The calculated gaps of GaN and AlN are 3.15 and 5.61 eV, against a measured 3.43 (Liu et al., MRS Proceedings) and 6.02 (Physical Review B 82, 075208, 2010). So these values are this method's, and aren't known to be a real contact's.", "properties": {}}, "notes": ["across this face the ordered alloy is a stack of pure planes, and each face is tried with only three of its four endings, so which parent compound's layer the contact meets, and a surplus of up to a plane, needn't be a preference", "on this polar face the barrier is rough, as the potential's slope in the semiconductor's middle is followed in a straight line to the face", "every interface is clean and at 0 K; the search lets the outer 3 to 4 Å of each crystal mix, which for a reactive metal can take up most or all of the contact, as that may be only 11 Å thick", "the search is short and can miss the lowest arrangement, and the barriers have no image lowering or band bending", "the k-mesh is shifted to leave out the zone's centre, so states at a band's very edge aren't sampled; a negative barrier means that the Fermi level lies in the band, and its size is rough", "VASP supplied the band edges' small steps from the k-mesh to the true extrema, and the spin–orbit shift", "the two mixed elements' chemical potentials differ as the energies of formation of AlN and GaN do, or as nearly as the contact allows", "in choosing the cells, any more or less N than a stoichiometric face has was priced at whichever end of the semiconductor's range of chemical potentials favours it least", "AlGaN₂ is an ordered crystal, which stands for the alloy with equal parts", "the search could add or remove outer atoms, so the element that meets the contact needn't be the one that usually ends this face"], "caution": "Some of these results are doubtful; see the notes after them.", "electron_barrier_eV": -0.33, "hole_barrier_eV": 4.51, "hse06_band_gap_eV": 4.18, "interface_energy_J_per_m2": 1.01, "interface_energy_with_no_reservoir_J_per_m2": 1.42, "values_are": "means over the cells", "cells_without_a_result": 0, "barrier_standard_error_eV": 0.16, "barrier_standard_error_is": "from the 0.27 eV by which such a contact's cells usually scatter", "chemical_potentials_against_the_elements_eV": {"Al": -2.6, "Ga": -0.65, "N": -0.65, "Fe": -0.32, "Si": -0.16}, "cells": [{"contact_face": "(001)", "contact_strains_percent": [1.5, -2.3], "area_angstrom2": 42.8, "formula": "Al20Fe19Ga21N43Si35", "electron_barrier_eV": -0.23, "hole_barrier_eV": 4.41, "interface_energy_J_per_m2": 1.12, "rough_electron_barrier_at_the_opposite_face_eV": 2.25, "k_mesh": [6, 4, 1], "largest_force_eV_per_angstrom": 0.116, "relaxation_settled": true, "thickest_mixed_layer_angstrom": 0.0, "contact_atoms": 54, "contact_atoms_over_3.6_angstrom_from_the_semiconductors": 31, "structure_from_the_learned_potential": {"lattice_angstrom": [[4.718, 2.724, 0.0], [-6.291, 5.448, 0.0], [0.062, -0.176, 36.643]], "species": ["Si", "Si", "Si", "Si", "Si", "Si", "Fe", "Fe", "Fe", "Fe", "Fe", "Fe", "Si", "Si", "Si", "Si", "Si", "Si", "Fe", "N", "Ga", "N", "N", "Ga", "Ga", "Ga", "N", "N", "Ga", "N", "N", "Ga", "N", "Al", "Al", "Al", "Al", "Al", "N", "N", "N", "N", "N", "Ga", "Ga", "Ga", "Ga", "Ga", "N", "N", "N", "N", "N", "Al", "Al", "Al", "Al", "Al", "N", "N", "N", "N", "N", "Ga", "Ga", "Ga", "Ga", "Ga", "N", "N", "N", "N", "N", "Al", "Al", "Al", "Al", "Al", "N", "N", "N", "N", "N", "Ga", "Ga", "Ga", "Ga", "Ga", "N", "N", "N", "N", "N", "Al", "Al", "Al", "Al", "Al", "N", "N", "N", "N", "N", "Si", "Si", "Si", "Si", "Si", "Fe", "Fe", "Fe", "Fe", "Fe", "Fe", "Si", "Si", "Si", "Si", "Si", "Si", "Si", "Si", "Si", "Si", "Si", "Si", "Fe", "Fe", "Fe", "Fe", "Fe", "Fe", "Si", "Si", "Si", "Si", "Si", "Si"], "cartesian_positions_angstrom": [[0.174, 3.333, -14.187], [2.549, 4.718, -14.179], [1.5, 1.031, -14.186], [-1.129, 5.609, -14.149], [-3.498, 4.235, -14.148], [3.872, 2.429, -14.139], [-0.304, 1.556, -12.848], [0.68, 5.167, -12.868], [-2.953, 6.026, -12.886], [2.007, 2.881, -12.913], [-1.648, 3.784, -12.805], [-0.623, 7.43, -12.765], [2.475, 4.672, -11.587], [0.181, 3.49, -11.49], [1.618, 1.057, -11.527], [-2.267, 7.286, -11.127], [-2.322, 4.795, -10.929], [0.078, 6.25, -10.932], [2.291, 2.898, -10.198], [-1.401, 5.989, -9.972], [-0.348, 1.397, -9.992], [-3.407, 4.02, -9.86], [0.231, 3.267, -9.793], [-3.169, 3.661, -7.965], [-1.557, 6.325, -7.977], [0.003, 3.629, -7.917], [1.532, 2.704, -7.192], [-1.539, 8.143, -7.313], [-4.691, 6.395, -7.982], [-1.604, 2.739, -7.303], [0.007, 5.441, -7.302], [3.083, 3.589, -7.878], [-3.144, 5.476, -7.3], [-3.144, 5.456, -5.385], [-1.581, 2.73, -5.388], [0.002, 5.448, -5.388], [0.016, -0.008, -5.389], [1.567, 2.716, -5.322], [-4.716, 6.346, -4.802], [-3.15, 3.636, -4.824], [-1.57, 6.354, -4.822], [3.156, 3.632, -4.823], [-0.01, 3.635, -4.81], [-4.718, 6.356, -2.846], [-3.145, 3.632, -2.846], [-1.573, 6.356, -2.846], [3.145, 3.632, -2.846], [0.0, 3.632, -2.846], [-3.145, 5.448, -2.178], [-1.573, 2.724, -2.178], [0.0, 5.448, -2.178], [0.0, 0.0, -2.178], [1.573, 2.724, -2.178], [-3.145, 5.448, -0.286], [-1.573, 2.724, -0.286], [0.0, 5.448, -0.286], [0.0, 0.0, -0.286], [1.573, 2.724, -0.286], [-4.718, 6.356, 0.286], [-3.145, 3.632, 0.286], [-1.573, 6.356, 0.286], [3.145, 3.632, 0.286], [0.0, 3.632, 0.286], [-4.718, 6.356, 2.252], [-3.145, 3.632, 2.252], [-1.573, 6.356, 2.252], [3.145, 3.632, 2.252], [0.0, 3.632, 2.252], [-3.145, 5.448, 2.919], [-1.573, 2.724, 2.919], [0.0, 5.448, 2.919], [0.0, 0.0, 2.919], [1.573, 2.724, 2.919], [-3.145, 5.452, 4.798], [-1.571, 2.722, 4.794], [-0.0, 5.451, 4.794], [0.0, -0.0, 4.794], [1.576, 2.722, 4.798], [-4.726, 6.352, 5.406], [-3.145, 3.634, 5.388], [-1.572, 6.361, 5.408], [3.15, 3.63, 5.408], [0.002, 3.631, 5.388], [0.006, 3.629, 7.319], [-3.147, 3.642, 7.319], [1.554, 0.899, 7.345], [-1.57, 6.367, 7.35], [3.155, 3.631, 7.35], [1.579, 2.718, 8.022], [-3.15, 5.46, 8.022], [0.011, 5.438, 8.023], [-1.578, 2.742, 8.024], [4.706, 2.719, 8.121], [1.594, 2.709, 9.866], [-3.149, 5.477, 9.866], [0.041, 5.408, 9.869], [-1.589, 2.782, 9.87], [4.707, 2.719, 10.012], [-3.195, 3.706, 10.505], [0.038, 3.555, 10.506], [3.078, 3.726, 10.539], [-1.525, 6.252, 10.539], [1.582, 0.915, 10.547], [-3.37, 3.968, 12.297], [0.176, 3.276, 12.298], [2.82, 4.13, 12.294], [-1.305, 5.829, 12.296], [1.572, 0.912, 12.366], [-1.593, 3.628, 13.608], [0.768, 4.988, 13.609], [-5.216, 4.551, 13.726], [-0.246, 1.388, 13.725], [-2.937, 5.864, 13.736], [2.034, 2.705, 13.738], [3.915, 2.267, 14.977], [2.595, 4.554, 15.004], [-1.057, 5.429, 15.004], [-3.423, 4.072, 15.036], [0.236, 3.182, 15.036], [1.553, 0.904, 15.091], [-2.376, 7.7, 17.346], [2.601, 4.528, 17.355], [-3.422, 4.065, 17.371], [-4.734, 6.34, 17.396], [0.242, 3.168, 17.371], [-1.064, 5.429, 17.356], [-0.284, 1.346, 18.749], [-1.591, 3.618, 18.746], [-2.896, 5.887, 18.758], [2.083, 2.713, 18.754], [0.768, 4.981, 18.753], [-0.545, 7.245, 18.747], [-2.371, 7.705, 20.147], [2.604, 4.532, 20.13], [-3.428, 4.072, 20.145], [-4.738, 6.339, 20.126], [0.24, 3.166, 20.125], [-1.066, 5.436, 20.145]]}, "structure_relaxed_in_r2scan": {"lattice_angstrom": [[4.718, 2.724, 0.0], [-6.291, 5.448, 0.0], [0.024, -0.132, 36.7]], "species": ["Si", "Si", "Si", "Si", "Si", "Si", "Fe", "Fe", "Fe", "Fe", "Fe", "Fe", "Si", "Si", "Si", "Si", "Si", "Si", "Fe", "N", "Ga", "N", "N", "Ga", "Ga", "Ga", "N", "N", "Ga", "N", "N", "Ga", "N", "Al", "Al", "Al", "Al", "Al", "N", "N", "N", "N", "N", "Ga", "Ga", "Ga", "Ga", "Ga", "N", "N", "N", "N", "N", "Al", "Al", "Al", "Al", "Al", "N", "N", "N", "N", "N", "Ga", "Ga", "Ga", "Ga", "Ga", "N", "N", "N", "N", "N", "Al", "Al", "Al", "Al", "Al", "N", "N", "N", "N", "N", "Ga", "Ga", "Ga", "Ga", "Ga", "N", "N", "N", "N", "N", "Al", "Al", "Al", "Al", "Al", "N", "N", "N", "N", "N", "Si", "Si", "Si", "Si", "Si", "Fe", "Fe", "Fe", "Fe", "Fe", "Fe", "Si", "Si", "Si", "Si", "Si", "Si", "Si", "Si", "Si", "Si", "Si", "Si", "Fe", "Fe", "Fe", "Fe", "Fe", "Fe", "Si", "Si", "Si", "Si", "Si", "Si"], "cartesian_positions_angstrom": [[0.194, 3.292, -14.202], [2.573, 4.683, -14.202], [1.52, 1.006, -14.204], [-1.098, 5.572, -14.179], [-3.469, 4.192, -14.181], [3.902, 2.382, -14.17], [-0.289, 1.506, -12.829], [0.718, 5.114, -12.877], [-2.937, 5.997, -12.915], [2.034, 2.844, -12.935], [-1.618, 3.734, -12.833], [-0.591, 7.407, -12.802], [2.504, 4.644, -11.594], [0.204, 3.458, -11.489], [1.656, 1.03, -11.536], [-2.237, 7.284, -11.2], [-2.293, 4.769, -10.961], [0.099, 6.217, -10.957], [2.35, 2.874, -10.21], [-1.396, 5.994, -9.997], [-0.301, 1.347, -9.995], [-3.384, 3.998, -9.878], [0.266, 3.238, -9.79], [-3.17, 3.668, -7.986], [-1.555, 6.332, -8.006], [0.003, 3.623, -7.929], [1.524, 2.72, -7.162], [-1.546, 8.145, -7.305], [-4.692, 6.414, -7.979], [-1.609, 2.742, -7.297], [0.007, 5.445, -7.304], [3.063, 3.592, -7.927], [-3.137, 5.481, -7.297], [-3.145, 5.46, -5.399], [-1.585, 2.732, -5.401], [-0.001, 5.451, -5.403], [0.01, -0.005, -5.402], [1.564, 2.724, -5.323], [-4.718, 6.349, -4.787], [-3.153, 3.64, -4.809], [-1.572, 6.356, -4.805], [3.155, 3.638, -4.801], [-0.016, 3.642, -4.789], [-4.718, 6.356, -2.846], [-3.145, 3.632, -2.846], [-1.573, 6.356, -2.846], [3.145, 3.632, -2.846], [0.0, 3.632, -2.846], [-3.145, 5.448, -2.178], [-1.573, 2.724, -2.178], [0.0, 5.448, -2.178], [0.0, 0.0, -2.178], [1.573, 2.724, -2.178], [-3.145, 5.448, -0.286], [-1.573, 2.724, -0.286], [0.0, 5.448, -0.286], [0.0, 0.0, -0.286], [1.573, 2.724, -0.286], [-4.718, 6.356, 0.286], [-3.145, 3.632, 0.286], [-1.573, 6.356, 0.286], [3.145, 3.632, 0.286], [0.0, 3.632, 0.286], [-4.718, 6.356, 2.252], [-3.145, 3.632, 2.252], [-1.573, 6.356, 2.252], [3.145, 3.632, 2.252], [0.0, 3.632, 2.252], [-3.145, 5.448, 2.919], [-1.573, 2.724, 2.919], [0.0, 5.448, 2.919], [0.0, 0.0, 2.919], [1.573, 2.724, 2.919], [-3.145, 5.453, 4.806], [-1.57, 2.723, 4.8], [-0.0, 5.452, 4.8], [0.001, 0.001, 4.8], [1.577, 2.723, 4.806], [-4.725, 6.353, 5.402], [-3.143, 3.635, 5.381], [-1.569, 6.363, 5.402], [3.153, 3.632, 5.402], [0.004, 3.633, 5.382], [0.011, 3.63, 7.322], [-3.143, 3.644, 7.322], [1.553, 0.898, 7.355], [-1.565, 6.372, 7.357], [3.162, 3.633, 7.357], [1.585, 2.72, 7.998], [-3.144, 5.462, 7.997], [0.017, 5.438, 8.002], [-1.574, 2.745, 8.002], [4.707, 2.719, 8.114], [1.604, 2.712, 9.866], [-3.142, 5.482, 9.866], [0.05, 5.406, 9.873], [-1.585, 2.79, 9.873], [4.708, 2.72, 10.05], [-3.192, 3.715, 10.462], [0.048, 3.552, 10.462], [3.076, 3.74, 10.517], [-1.516, 6.244, 10.516], [1.594, 0.922, 10.497], [-3.39, 3.981, 12.279], [0.18, 3.25, 12.279], [2.785, 4.185, 12.298], [-1.277, 5.77, 12.298], [1.572, 0.908, 12.346], [-1.606, 3.606, 13.547], [0.746, 4.98, 13.552], [-5.224, 4.538, 13.708], [-0.255, 1.381, 13.709], [-2.944, 5.846, 13.709], [2.016, 2.703, 13.708], [3.902, 2.254, 14.987], [2.588, 4.532, 15.008], [-1.075, 5.426, 15.008], [-3.432, 4.056, 15.028], [0.222, 3.175, 15.027], [1.547, 0.894, 15.075], [-2.389, 7.701, 17.348], [2.59, 4.526, 17.36], [-3.435, 4.068, 17.372], [-4.744, 6.34, 17.391], [0.232, 3.167, 17.37], [-1.078, 5.432, 17.361], [-0.293, 1.346, 18.752], [-1.602, 3.617, 18.748], [-2.91, 5.886, 18.765], [2.07, 2.71, 18.763], [0.756, 4.979, 18.751], [-0.555, 7.246, 18.755], [-2.383, 7.706, 20.172], [2.594, 4.526, 20.155], [-3.439, 4.069, 20.169], [-4.75, 6.338, 20.157], [0.23, 3.163, 20.156], [-1.076, 5.432, 20.171]]}}, {"contact_face": "(001)", "contact_strains_percent": [2.5, 1.5], "area_angstrom2": 60.0, "formula": "Al28Fe25Ga29N61Si47", "electron_barrier_eV": -0.49, "hole_barrier_eV": 4.68, "interface_energy_J_per_m2": 0.91, "rough_electron_barrier_at_the_opposite_face_eV": 2.64, "k_mesh": [6, 2, 1], "largest_force_eV_per_angstrom": 0.08, "relaxation_settled": true, "thickest_mixed_layer_angstrom": 0.0, "contact_atoms": 72, "contact_atoms_over_3.6_angstrom_from_the_semiconductors": 40, "structure_from_the_learned_potential": {"lattice_angstrom": [[4.718, 2.724, 0.0], [-7.864, 8.172, 0.0], [4.551, -2.308, 36.457]], "species": ["Si", "Si", "Si", "Si", "Si", "Si", "Si", "Si", "Fe", "Fe", "Fe", "Fe", "Fe", "Fe", "Fe", "Fe", "Si", "Si", "Si", "Si", "Si", "Si", "Si", "Si", "Fe", "N", "N", "N", "N", "N", "Ga", "Ga", "N", "Ga", "Ga", "Ga", "Ga", "Ga", "N", "Ga", "N", "N", "N", "N", "N", "Al", "Al", "Al", "Al", "Al", "Al", "Al", "N", "N", "N", "N", "N", "N", "N", "Ga", "Ga", "Ga", "Ga", "Ga", "Ga", "Ga", "N", "N", "N", "N", "N", "N", "N", "Al", "Al", "Al", "Al", "Al", "Al", "Al", "N", "N", "N", "N", "N", "N", "N", "Ga", "Ga", "Ga", "Ga", "Ga", "Ga", "Ga", "N", "N", "N", "N", "N", "N", "N", "Al", "Al", "Al", "Al", "Al", "Al", "Al", "N", "N", "N", "N", "N", "N", "N", "Ga", "Ga", "Ga", "Ga", "Ga", "Ga", "Ga", "N", "N", "N", "N", "N", "N", "N", "Al", "Al", "Al", "Al", "Al", "Al", "Al", "N", "N", "N", "N", "N", "N", "N", "Si", "Si", "Si", "Si", "Si", "Si", "Si", "Fe", "Fe", "Fe", "Fe", "Fe", "Fe", "Fe", "Fe", "Si", "Si", "Si", "Si", "Si", "Si", "Si", "Si", "Si", "Si", "Si", "Si", "Si", "Si", "Si", "Si", "Fe", "Fe", "Fe", "Fe", "Fe", "Fe", "Fe", "Fe", "Si", "Si", "Si", "Si", "Si", "Si", "Si", "Si"], "cartesian_positions_angstrom": [[-4.838, 6.426, -14.082], [-6.229, 8.846, -14.084], [-3.913, 10.211, -14.078], [-2.516, 7.783, -14.031], [-3.43, 4.001, -13.982], [-1.114, 5.341, -13.979], [0.236, 3.08, -13.995], [2.577, 4.423, -13.989], [-0.618, 7.262, -12.841], [-4.408, 8.316, -12.767], [-2.011, 9.706, -12.873], [-0.242, 1.182, -12.799], [-3.013, 5.956, -12.722], [0.751, 4.887, -12.707], [-1.613, 3.531, -12.7], [2.118, 2.5, -12.739], [-4.945, 6.307, -11.501], [-3.85, 10.273, -11.497], [-6.381, 8.916, -11.438], [-2.065, 7.295, -11.08], [-2.323, 4.711, -10.89], [0.145, 6.034, -10.89], [-0.949, 2.352, -10.83], [1.443, 3.663, -10.83], [-2.212, 9.375, -10.208], [-1.392, 5.931, -9.953], [2.794, 4.054, -9.845], [-3.454, 4.018, -9.81], [0.161, 3.159, -9.806], [-6.168, 8.59, -9.774], [-4.274, 8.17, -9.981], [-1.544, 6.282, -7.974], [-1.545, 8.114, -7.31], [1.539, 0.91, -7.923], [3.092, 3.682, -7.971], [-3.17, 3.649, -7.945], [0.016, 3.565, -7.934], [-3.105, 9.126, -7.9], [-4.716, 8.174, -7.265], [-4.722, 6.352, -7.928], [0.017, 5.398, -7.3], [-3.148, 5.474, -7.29], [-0.05, 0.048, -7.272], [-1.602, 2.764, -7.269], [1.595, 2.701, -7.258], [-4.716, 8.172, -5.366], [-3.143, 5.454, -5.379], [-1.563, 8.157, -5.377], [-1.579, 2.735, -5.377], [0.007, 5.433, -5.39], [-0.014, 0.016, -5.372], [1.581, 2.719, -5.37], [-6.291, 9.073, -4.809], [-4.72, 6.353, -4.817], [-3.137, 9.08, -4.826], [-3.155, 3.639, -4.816], [-1.567, 6.348, -4.819], [3.14, 3.642, -4.802], [0.003, 3.626, -4.81], [-6.291, 9.08, -2.846], [-4.718, 6.356, -2.846], [-3.145, 9.08, -2.846], [-3.145, 3.632, -2.846], [-1.573, 6.356, -2.846], [3.145, 3.632, -2.846], [0.0, 3.632, -2.846], [-4.718, 8.172, -2.178], [-3.145, 5.448, -2.178], [-1.573, 8.172, -2.178], [-1.573, 2.724, -2.178], [0.0, 5.448, -2.178], [0.0, 0.0, -2.178], [1.573, 2.724, -2.178], [-4.718, 8.172, -0.286], [-3.145, 5.448, -0.286], [-1.573, 8.172, -0.286], [-1.573, 2.724, -0.286], [0.0, 5.448, -0.286], [0.0, 0.0, -0.286], [1.573, 2.724, -0.286], [-6.291, 9.08, 0.286], [-4.718, 6.356, 0.286], [-3.145, 9.08, 0.286], [-3.145, 3.632, 0.286], [-1.573, 6.356, 0.286], [3.145, 3.632, 0.286], [0.0, 3.632, 0.286], [-6.291, 9.08, 2.252], [-4.718, 6.356, 2.252], [-3.145, 9.08, 2.252], [-3.145, 3.632, 2.252], [-1.573, 6.356, 2.252], [3.145, 3.632, 2.252], [0.0, 3.632, 2.252], [-4.718, 8.172, 2.919], [-3.145, 5.448, 2.919], [-1.573, 8.172, 2.919], [-1.573, 2.724, 2.919], [0.0, 5.448, 2.919], [0.0, 0.0, 2.919], [1.573, 2.724, 2.919], [-4.719, 8.171, 4.794], [-3.146, 5.448, 4.794], [-1.57, 8.174, 4.796], [-1.571, 2.724, 4.793], [0.002, 5.449, 4.792], [0.002, 0.001, 4.792], [1.574, 2.726, 4.793], [-6.291, 9.083, 5.403], [-4.716, 6.357, 5.415], [-3.148, 9.079, 5.394], [-3.143, 3.63, 5.403], [-1.575, 6.354, 5.394], [3.147, 3.63, 5.399], [-0.001, 3.634, 5.399], [-3.153, 9.08, 7.324], [-1.579, 6.352, 7.324], [-0.004, 3.644, 7.332], [3.152, 3.625, 7.332], [1.568, 0.924, 7.339], [-3.136, 3.623, 7.339], [-4.715, 6.36, 7.359], [-1.585, 8.167, 8.023], [-0.006, 5.466, 8.04], [-3.135, 10.885, 8.04], [-1.558, 2.708, 8.047], [1.564, 2.748, 8.046], [-4.729, 8.191, 8.064], [-3.137, 5.432, 8.066], [-1.608, 8.153, 9.86], [-0.011, 5.486, 9.889], [-7.838, 8.146, 9.889], [-1.524, 2.669, 9.898], [1.548, 2.797, 9.898], [-4.744, 8.245, 9.917], [-3.098, 5.394, 9.919], [-4.728, 6.354, 10.424], [-0.058, 3.718, 10.541], [3.19, 3.541, 10.541], [1.507, 1.006, 10.542], [-3.095, 3.529, 10.542], [-3.133, 9.053, 10.564], [-1.59, 6.382, 10.565], [-4.738, 6.356, 12.133], [-2.911, 3.175, 12.318], [1.29, 1.346, 12.318], [3.333, 3.262, 12.341], [-0.229, 3.982, 12.341], [-3.097, 8.97, 12.388], [-1.646, 6.456, 12.389], [1.555, 3.626, 13.658], [-0.802, 2.262, 13.659], [-1.239, 8.368, 13.703], [-3.507, 7.06, 13.7], [-4.908, 9.463, 13.743], [-2.125, 4.644, 13.746], [0.156, 5.959, 13.752], [-7.344, 8.056, 13.751], [-5.431, 7.565, 14.979], [-4.033, 5.144, 14.976], [1.048, 1.787, 15.02], [2.069, 5.467, 15.019], [3.42, 3.122, 15.049], [-0.308, 4.129, 15.047], [-3.06, 8.903, 15.075], [-1.689, 6.528, 15.074], [-5.424, 7.541, 17.338], [1.062, 1.748, 17.362], [-0.302, 4.108, 17.371], [-1.691, 6.516, 17.377], [-3.067, 8.903, 17.382], [3.423, 3.112, 17.377], [2.061, 5.474, 17.358], [-4.046, 5.157, 17.333], [-4.934, 9.408, 18.722], [1.562, 3.612, 18.733], [0.186, 6.002, 18.701], [-1.196, 8.396, 18.715], [-7.289, 8.049, 18.724], [-0.799, 2.249, 18.746], [-2.179, 4.636, 18.716], [-3.561, 7.03, 18.724], [-5.427, 7.544, 20.107], [1.076, 1.739, 20.12], [-0.305, 4.136, 20.067], [-1.685, 6.526, 20.058], [-3.065, 8.908, 20.105], [3.427, 3.097, 20.12], [2.044, 5.489, 20.093], [-4.052, 5.157, 20.061]]}, "structure_relaxed_in_r2scan": {"lattice_angstrom": [[4.718, 2.724, 0.0], [-7.864, 8.172, 0.0], [4.519, -2.3, 36.51]], "species": ["Si", "Si", "Si", "Si", "Si", "Si", "Si", "Si", "Fe", "Fe", "Fe", "Fe", "Fe", "Fe", "Fe", "Fe", "Si", "Si", "Si", "Si", "Si", "Si", "Si", "Si", "Fe", "N", "N", "N", "N", "N", "Ga", "Ga", "N", "Ga", "Ga", "Ga", "Ga", "Ga", "N", "Ga", "N", "N", "N", "N", "N", "Al", "Al", "Al", "Al", "Al", "Al", "Al", "N", "N", "N", "N", "N", "N", "N", "Ga", "Ga", "Ga", "Ga", "Ga", "Ga", "Ga", "N", "N", "N", "N", "N", "N", "N", "Al", "Al", "Al", "Al", "Al", "Al", "Al", "N", "N", "N", "N", "N", "N", "N", "Ga", "Ga", "Ga", "Ga", "Ga", "Ga", "Ga", "N", "N", "N", "N", "N", "N", "N", "Al", "Al", "Al", "Al", "Al", "Al", "Al", "N", "N", "N", "N", "N", "N", "N", "Ga", "Ga", "Ga", "Ga", "Ga", "Ga", "Ga", "N", "N", "N", "N", "N", "N", "N", "Al", "Al", "Al", "Al", "Al", "Al", "Al", "N", "N", "N", "N", "N", "N", "N", "Si", "Si", "Si", "Si", "Si", "Si", "Si", "Fe", "Fe", "Fe", "Fe", "Fe", "Fe", "Fe", "Fe", "Si", "Si", "Si", "Si", "Si", "Si", "Si", "Si", "Si", "Si", "Si", "Si", "Si", "Si", "Si", "Si", "Fe", "Fe", "Fe", "Fe", "Fe", "Fe", "Fe", "Fe", "Si", "Si", "Si", "Si", "Si", "Si", "Si", "Si"], "cartesian_positions_angstrom": [[-4.834, 6.435, -14.091], [-6.198, 8.822, -14.086], [-3.888, 10.196, -14.085], [-2.489, 7.762, -14.054], [-3.421, 3.984, -13.996], [-1.099, 5.338, -13.991], [0.245, 3.069, -13.996], [2.597, 4.412, -13.99], [-0.61, 7.274, -12.854], [-4.36, 8.306, -12.716], [-1.989, 9.691, -12.883], [-0.206, 1.144, -12.797], [-3.018, 5.948, -12.75], [0.765, 4.875, -12.722], [-1.603, 3.524, -12.714], [2.146, 2.468, -12.754], [-4.946, 6.288, -11.499], [-3.837, 10.265, -11.494], [-6.358, 8.894, -11.432], [-2.083, 7.28, -11.134], [-2.318, 4.693, -10.912], [0.141, 6.019, -10.916], [-0.947, 2.344, -10.857], [1.44, 3.666, -10.855], [-2.218, 9.348, -10.222], [-1.404, 5.932, -9.966], [2.793, 4.05, -9.857], [-3.47, 4.029, -9.826], [0.174, 3.132, -9.817], [-6.149, 8.57, -9.772], [-4.238, 8.116, -9.96], [-1.55, 6.293, -7.99], [-1.541, 8.111, -7.279], [1.546, 0.905, -7.937], [3.091, 3.685, -7.989], [-3.18, 3.662, -7.969], [0.014, 3.562, -7.961], [-3.108, 9.13, -7.931], [-4.726, 8.186, -7.226], [-4.732, 6.366, -7.965], [0.015, 5.399, -7.301], [-3.149, 5.477, -7.28], [-0.051, 0.058, -7.26], [-1.605, 2.768, -7.271], [1.594, 2.707, -7.256], [-4.718, 8.174, -5.367], [-3.148, 5.457, -5.395], [-1.563, 8.157, -5.387], [-1.582, 2.737, -5.394], [0.004, 5.435, -5.407], [-0.015, 0.018, -5.384], [1.579, 2.72, -5.384], [-6.294, 9.079, -4.782], [-4.719, 6.355, -4.788], [-3.135, 9.085, -4.798], [-3.155, 3.639, -4.799], [-1.568, 6.345, -4.795], [3.137, 3.645, -4.785], [0.001, 3.628, -4.795], [-6.291, 9.08, -2.846], [-4.718, 6.356, -2.846], [-3.145, 9.08, -2.846], [-3.145, 3.632, -2.846], [-1.573, 6.356, -2.846], [3.145, 3.632, -2.846], [0.0, 3.632, -2.846], [-4.718, 8.172, -2.178], [-3.145, 5.448, -2.178], [-1.573, 8.172, -2.178], [-1.573, 2.724, -2.178], [0.0, 5.448, -2.178], [0.0, 0.0, -2.178], [1.573, 2.724, -2.178], [-4.718, 8.172, -0.286], [-3.145, 5.448, -0.286], [-1.573, 8.172, -0.286], [-1.573, 2.724, -0.286], [0.0, 5.448, -0.286], [0.0, 0.0, -0.286], [1.573, 2.724, -0.286], [-6.291, 9.08, 0.286], [-4.718, 6.356, 0.286], [-3.145, 9.08, 0.286], [-3.145, 3.632, 0.286], [-1.573, 6.356, 0.286], [3.145, 3.632, 0.286], [0.0, 3.632, 0.286], [-6.291, 9.08, 2.252], [-4.718, 6.356, 2.252], [-3.145, 9.08, 2.252], [-3.145, 3.632, 2.252], [-1.573, 6.356, 2.252], [3.145, 3.632, 2.252], [0.0, 3.632, 2.252], [-4.718, 8.172, 2.919], [-3.145, 5.448, 2.919], [-1.573, 8.172, 2.919], [-1.573, 2.724, 2.919], [0.0, 5.448, 2.919], [0.0, 0.0, 2.919], [1.573, 2.724, 2.919], [-4.718, 8.172, 4.802], [-3.146, 5.449, 4.802], [-1.569, 8.174, 4.804], [-1.569, 2.725, 4.799], [0.002, 5.45, 4.799], [0.003, 0.001, 4.799], [1.575, 2.727, 4.799], [-6.289, 9.085, 5.396], [-4.714, 6.359, 5.413], [-3.146, 9.08, 5.39], [-3.14, 3.632, 5.396], [-1.574, 6.356, 5.39], [3.15, 3.631, 5.391], [0.001, 3.637, 5.391], [-3.149, 9.078, 7.333], [-1.576, 6.354, 7.333], [-0.0, 3.649, 7.336], [3.16, 3.624, 7.336], [1.572, 0.928, 7.344], [-3.128, 3.622, 7.344], [-4.711, 6.36, 7.372], [-1.581, 8.167, 8.007], [-0.0, 5.471, 8.014], [-3.126, 10.885, 8.014], [-1.549, 2.706, 8.021], [1.569, 2.754, 8.021], [-4.729, 8.193, 8.048], [-3.133, 5.429, 8.048], [-1.603, 8.155, 9.876], [0.001, 5.496, 9.893], [-7.822, 8.149, 9.893], [-1.51, 2.664, 9.902], [1.552, 2.808, 9.902], [-4.742, 8.257, 9.934], [-3.084, 5.386, 9.935], [-4.719, 6.357, 10.392], [-0.056, 3.73, 10.488], [3.202, 3.535, 10.489], [1.507, 1.024, 10.511], [-3.078, 3.518, 10.51], [-3.126, 9.061, 10.517], [-1.579, 6.384, 10.517], [-4.738, 6.35, 12.127], [-2.857, 3.087, 12.328], [1.244, 1.432, 12.33], [3.341, 3.218, 12.32], [-0.258, 4.007, 12.319], [-3.112, 8.98, 12.381], [-1.642, 6.435, 12.381], [1.536, 3.586, 13.581], [-0.843, 2.258, 13.578], [-1.254, 8.358, 13.66], [-3.519, 7.05, 13.675], [-4.929, 9.456, 13.738], [-2.138, 4.623, 13.735], [0.158, 5.925, 13.717], [-7.371, 8.07, 13.718], [-5.448, 7.551, 14.997], [-4.049, 5.128, 14.989], [1.031, 1.763, 15.036], [2.045, 5.456, 15.029], [3.4, 3.115, 15.05], [-0.319, 4.106, 15.042], [-3.071, 8.892, 15.06], [-1.7, 6.516, 15.053], [-5.438, 7.532, 17.361], [1.048, 1.744, 17.387], [-0.319, 4.108, 17.381], [-1.706, 6.515, 17.382], [-3.076, 8.894, 17.394], [3.409, 3.106, 17.395], [2.044, 5.472, 17.374], [-4.063, 5.155, 17.348], [-4.944, 9.4, 18.732], [1.544, 3.61, 18.736], [0.169, 5.998, 18.694], [-1.208, 8.384, 18.724], [-7.301, 8.039, 18.735], [-0.814, 2.246, 18.741], [-2.194, 4.634, 18.712], [-3.572, 7.022, 18.724], [-5.438, 7.531, 20.151], [1.06, 1.731, 20.154], [-0.324, 4.133, 20.097], [-1.698, 6.513, 20.095], [-3.079, 8.895, 20.149], [3.412, 3.092, 20.155], [2.026, 5.488, 20.116], [-4.062, 5.144, 20.095]]}}, {"contact_face": "(001)", "contact_strains_percent": [5.3, -3.1], "area_angstrom2": 51.4, "formula": "Al23Fe22Ga26N53Si41", "electron_barrier_eV": -0.27, "hole_barrier_eV": 4.45, "interface_energy_J_per_m2": 1.02, "rough_electron_barrier_at_the_opposite_face_eV": 2.06, "k_mesh": [4, 4, 1], "largest_force_eV_per_angstrom": 0.115, "relaxation_settled": true, "thickest_mixed_layer_angstrom": 1.2, "contact_atoms": 63, "contact_atoms_over_3.6_angstrom_from_the_semiconductors": 34, "structure_from_the_learned_potential": {"lattice_angstrom": [[-3.145, 5.448, 0.0], [-6.291, -5.448, 0.0], [2.201, 4.162, 36.602]], "species": ["Si", "Si", "Si", "Si", "Si", "Si", "Si", "Fe", "Fe", "Fe", "Fe", "Fe", "Fe", "Fe", "Si", "Si", "Ga", "Si", "Si", "Si", "Si", "Si", "N", "Fe", "N", "N", "N", "N", "N", "Ga", "Ga", "Ga", "Ga", "Ga", "Ga", "N", "N", "N", "N", "N", "Al", "Al", "Al", "Al", "Al", "Al", "N", "N", "N", "N", "N", "N", "Ga", "Ga", "Ga", "Ga", "Ga", "Ga", "N", "N", "N", "N", "N", "N", "Al", "Al", "Al", "Al", "Al", "Al", "N", "N", "N", "N", "N", "N", "Ga", "Ga", "Ga", "Ga", "Ga", "Ga", "N", "N", "N", "N", "N", "N", "Al", "Al", "Al", "Al", "Al", "Al", "N", "N", "N", "N", "N", "N", "Ga", "Ga", "Ga", "Ga", "Ga", "Ga", "N", "N", "N", "N", "N", "N", "Al", "Al", "Al", "Al", "Al", "Ga", "N", "N", "N", "N", "N", "N", "Si", "Si", "Si", "Si", "Si", "Si", "Fe", "Fe", "Fe", "Fe", "Fe", "Fe", "Fe", "Si", "Si", "Si", "Si", "Si", "Si", "Si", "Si", "Si", "Si", "Si", "Si", "Si", "Si", "Fe", "Fe", "Fe", "Fe", "Fe", "Fe", "Fe", "Si", "Si", "Si", "Si", "Si", "Si", "Si"], "cartesian_positions_angstrom": [[-6.193, -1.923, -14.156], [-1.17, 1.22, -14.145], [-4.78, 0.504, -14.126], [-2.478, -1.13, -14.123], [-8.348, -0.348, -14.103], [-6.991, 2.003, -14.102], [-3.415, 2.716, -14.023], [-4.342, -1.478, -12.993], [-2.971, 0.761, -12.875], [-3.851, 4.693, -12.852], [-6.526, 0.019, -12.867], [-5.676, -3.781, -12.821], [-5.267, 2.407, -12.666], [-7.908, -2.309, -12.636], [-1.169, 1.015, -11.613], [-6.016, -1.746, -11.51], [-8.338, -0.119, -11.274], [-3.663, -2.335, -11.106], [-4.4, 3.674, -10.914], [-6.05, 0.973, -10.858], [-3.292, 0.298, -10.62], [-1.792, 2.882, -10.342], [-2.756, -1.306, -9.962], [-5.115, -3.535, -10.043], [-1.813, 1.161, -9.892], [-6.487, -2.059, -9.813], [-4.739, 0.667, -9.795], [-3.184, 3.589, -9.712], [-4.671, -2.727, -7.428], [-3.089, -1.753, -7.995], [-6.29, -1.804, -7.906], [-4.729, 0.895, -7.905], [-1.559, 0.931, -7.912], [-3.186, 3.632, -7.806], [-7.827, 0.82, -7.993], [-4.759, 2.708, -7.264], [-0.002, 0.02, -7.267], [-3.13, 0.024, -7.266], [-7.861, -2.712, -7.249], [-6.288, -0.018, -7.25], [-6.289, -0.006, -5.36], [-4.735, 2.72, -5.365], [-4.705, -2.732, -5.426], [-3.142, 0.003, -5.372], [-7.86, -2.726, -5.359], [0.0, 0.013, -5.361], [-7.859, 0.915, -4.825], [-3.158, -1.818, -4.826], [-6.274, -1.828, -4.83], [-4.719, 0.906, -4.811], [-3.151, 3.634, -4.819], [-1.573, 0.908, -4.805], [-7.864, 0.908, -2.846], [-3.145, -1.816, -2.846], [-6.291, -1.816, -2.846], [-4.718, 0.908, -2.846], [-3.145, 3.632, -2.846], [-1.573, 0.908, -2.846], [-6.291, 0.0, -2.178], [-4.718, 2.724, -2.178], [-4.718, -2.724, -2.178], [-3.145, 0.0, -2.178], [-7.864, -2.724, -2.178], [0.0, 0.0, -2.178], [-6.291, 0.0, -0.286], [-4.718, 2.724, -0.286], [-4.718, -2.724, -0.286], [-3.145, 0.0, -0.286], [-7.864, -2.724, -0.286], [0.0, 0.0, -0.286], [-7.864, 0.908, 0.286], [-3.145, -1.816, 0.286], [-6.291, -1.816, 0.286], [-4.718, 0.908, 0.286], [-3.145, 3.632, 0.286], [-1.573, 0.908, 0.286], [-7.864, 0.908, 2.252], [-3.145, -1.816, 2.252], [-6.291, -1.816, 2.252], [-4.718, 0.908, 2.252], [-3.145, 3.632, 2.252], [-1.573, 0.908, 2.252], [-6.291, 0.0, 2.919], [-4.718, 2.724, 2.919], [-4.718, -2.724, 2.919], [-3.145, 0.0, 2.919], [-7.864, -2.724, 2.919], [0.0, 0.0, 2.919], [-6.289, 0.001, 4.795], [-4.714, 2.723, 4.796], [-4.714, -2.723, 4.794], [-3.146, -0.001, 4.796], [-7.866, -2.722, 4.795], [0.0, 0.001, 4.794], [-7.863, 0.91, 5.396], [-3.138, -1.818, 5.404], [-6.291, -1.819, 5.39], [-4.719, 0.908, 5.409], [-3.148, 3.636, 5.408], [-1.575, 0.907, 5.393], [-6.295, -1.824, 7.321], [-1.582, 0.909, 7.324], [-7.862, 0.92, 7.329], [-3.127, -1.817, 7.342], [-3.148, 3.647, 7.349], [-4.722, 0.9, 7.35], [-1.584, 2.718, 8.025], [-4.708, -2.705, 8.028], [-6.307, -0.018, 8.032], [-3.145, -0.003, 8.044], [-6.292, -5.418, 8.046], [-4.702, 2.712, 8.073], [-1.602, 2.703, 9.87], [-4.688, -2.678, 9.876], [-6.343, -0.067, 9.879], [-3.152, -0.02, 9.894], [-6.276, -5.348, 9.897], [-4.677, 2.702, 10.015], [-7.794, 1.004, 10.517], [-6.33, -1.929, 10.517], [-1.619, 0.896, 10.543], [-3.023, 3.771, 10.557], [-4.775, 0.735, 10.561], [-3.131, -1.779, 10.585], [-7.584, 1.28, 12.305], [-6.505, -2.223, 12.308], [-2.768, 4.12, 12.309], [-5.028, 0.39, 12.314], [-1.698, 0.799, 12.36], [-2.996, -1.697, 12.384], [-7.054, -0.463, 13.606], [-6.158, -4.353, 13.67], [-4.811, -2.008, 13.695], [-5.768, 1.905, 13.729], [-2.051, 2.626, 13.741], [-4.388, 4.248, 13.752], [-3.426, 0.291, 13.762], [-3.909, 2.274, 14.992], [-8.824, -0.831, 15.025], [-5.284, -0.076, 15.027], [-7.526, 1.514, 15.042], [-6.587, -2.423, 15.05], [-3.03, -1.605, 15.09], [-1.632, 0.697, 15.09], [-5.27, -0.077, 17.375], [-3.02, -1.631, 17.402], [-3.907, 2.262, 17.358], [-6.599, -2.403, 17.394], [-7.514, 1.478, 17.385], [-1.648, 0.708, 17.405], [-8.84, -0.852, 17.378], [-4.806, -2.023, 18.774], [-5.712, 1.868, 18.74], [-3.462, 0.317, 18.752], [-6.149, -4.355, 18.77], [-7.056, -0.463, 18.773], [-4.358, 4.205, 18.761], [-2.112, 2.649, 18.764], [-5.255, -0.065, 20.125], [-3.01, -1.63, 20.148], [-3.926, 2.266, 20.12], [-6.598, -2.416, 20.145], [-7.496, 1.491, 20.181], [-1.664, 0.706, 20.149], [-8.86, -0.83, 20.144]]}, "structure_relaxed_in_r2scan": {"lattice_angstrom": [[-3.145, 5.448, 0.0], [-6.291, -5.448, 0.0], [2.239, 4.227, 36.688]], "species": ["Si", "Si", "Si", "Si", "Si", "Si", "Si", "Fe", "Fe", "Fe", "Fe", "Fe", "Fe", "Fe", "Si", "Si", "Ga", "Si", "Si", "Si", "Si", "Si", "N", "Fe", "N", "N", "N", "N", "N", "Ga", "Ga", "Ga", "Ga", "Ga", "Ga", "N", "N", "N", "N", "N", "Al", "Al", "Al", "Al", "Al", "Al", "N", "N", "N", "N", "N", "N", "Ga", "Ga", "Ga", "Ga", "Ga", "Ga", "N", "N", "N", "N", "N", "N", "Al", "Al", "Al", "Al", "Al", "Al", "N", "N", "N", "N", "N", "N", "Ga", "Ga", "Ga", "Ga", "Ga", "Ga", "N", "N", "N", "N", "N", "N", "Al", "Al", "Al", "Al", "Al", "Al", "N", "N", "N", "N", "N", "N", "Ga", "Ga", "Ga", "Ga", "Ga", "Ga", "N", "N", "N", "N", "N", "N", "Al", "Al", "Al", "Al", "Al", "Ga", "N", "N", "N", "N", "N", "N", "Si", "Si", "Si", "Si", "Si", "Si", "Fe", "Fe", "Fe", "Fe", "Fe", "Fe", "Fe", "Si", "Si", "Si", "Si", "Si", "Si", "Si", "Si", "Si", "Si", "Si", "Si", "Si", "Si", "Fe", "Fe", "Fe", "Fe", "Fe", "Fe", "Fe", "Si", "Si", "Si", "Si", "Si", "Si", "Si"], "cartesian_positions_angstrom": [[-6.214, -2.019, -14.204], [-1.201, 1.143, -14.197], [-4.806, 0.452, -14.17], [-2.506, -1.23, -14.164], [-8.361, -0.445, -14.171], [-6.993, 1.947, -14.15], [-3.434, 2.644, -14.069], [-4.376, -1.542, -13.02], [-2.987, 0.694, -12.919], [-3.868, 4.63, -12.912], [-6.546, -0.069, -12.927], [-5.694, -3.892, -12.927], [-5.271, 2.321, -12.704], [-7.909, -2.396, -12.656], [-1.182, 0.937, -11.653], [-6.031, -1.844, -11.554], [-8.357, -0.25, -11.378], [-3.649, -2.421, -11.173], [-4.4, 3.616, -10.963], [-6.106, 0.874, -10.88], [-3.329, 0.232, -10.662], [-1.792, 2.815, -10.372], [-2.779, -1.389, -9.987], [-5.129, -3.68, -10.173], [-1.86, 1.1, -9.909], [-6.456, -2.179, -9.83], [-4.778, 0.591, -9.806], [-3.175, 3.567, -9.738], [-4.662, -2.68, -7.325], [-3.095, -1.761, -8.008], [-6.271, -1.808, -7.936], [-4.742, 0.882, -7.932], [-1.562, 0.924, -7.944], [-3.174, 3.635, -7.84], [-7.841, 0.889, -8.049], [-4.751, 2.706, -7.266], [-0.008, 0.021, -7.267], [-3.131, 0.024, -7.268], [-7.854, -2.716, -7.254], [-6.311, -0.013, -7.256], [-6.3, -0.001, -5.384], [-4.732, 2.722, -5.382], [-4.7, -2.714, -5.414], [-3.143, 0.006, -5.387], [-7.858, -2.722, -5.376], [0.002, 0.018, -5.383], [-7.863, 0.92, -4.799], [-3.144, -1.808, -4.794], [-6.282, -1.82, -4.8], [-4.722, 0.907, -4.796], [-3.149, 3.637, -4.803], [-1.574, 0.912, -4.789], [-7.864, 0.908, -2.846], [-3.145, -1.816, -2.846], [-6.291, -1.816, -2.846], [-4.718, 0.908, -2.846], [-3.145, 3.632, -2.846], [-1.573, 0.908, -2.846], [-6.291, 0.0, -2.178], [-4.718, 2.724, -2.178], [-4.718, -2.724, -2.178], [-3.145, 0.0, -2.178], [-7.864, -2.724, -2.178], [0.0, 0.0, -2.178], [-6.291, 0.0, -0.286], [-4.718, 2.724, -0.286], [-4.718, -2.724, -0.286], [-3.145, 0.0, -0.286], [-7.864, -2.724, -0.286], [0.0, 0.0, -0.286], [-7.864, 0.908, 0.286], [-3.145, -1.816, 0.286], [-6.291, -1.816, 0.286], [-4.718, 0.908, 0.286], [-3.145, 3.632, 0.286], [-1.573, 0.908, 0.286], [-7.864, 0.908, 2.252], [-3.145, -1.816, 2.252], [-6.291, -1.816, 2.252], [-4.718, 0.908, 2.252], [-3.145, 3.632, 2.252], [-1.573, 0.908, 2.252], [-6.291, 0.0, 2.919], [-4.718, 2.724, 2.919], [-4.718, -2.724, 2.919], [-3.145, 0.0, 2.919], [-7.864, -2.724, 2.919], [0.0, 0.0, 2.919], [-6.293, 0.002, 4.804], [-4.717, 2.723, 4.805], [-4.717, -2.722, 4.804], [-3.149, -0.0, 4.806], [-7.87, -2.721, 4.804], [-0.003, 0.002, 4.803], [-7.866, 0.911, 5.39], [-3.14, -1.817, 5.397], [-6.295, -1.817, 5.384], [-4.723, 0.908, 5.404], [-3.152, 3.638, 5.402], [-1.578, 0.909, 5.387], [-6.3, -1.823, 7.329], [-1.588, 0.911, 7.332], [-7.863, 0.923, 7.337], [-3.124, -1.817, 7.351], [-3.154, 3.651, 7.359], [-4.728, 0.901, 7.363], [-1.591, 2.72, 8.003], [-4.71, -2.7, 8.001], [-6.313, -0.019, 8.018], [-3.15, -0.003, 8.022], [-6.294, -5.413, 8.024], [-4.701, 2.713, 8.058], [-1.616, 2.704, 9.877], [-4.692, -2.671, 9.875], [-6.359, -0.068, 9.898], [-3.16, -0.016, 9.903], [-6.284, -5.335, 9.906], [-4.675, 2.705, 10.045], [-7.802, 1.018, 10.478], [-6.336, -1.936, 10.469], [-1.63, 0.899, 10.496], [-3.028, 3.784, 10.533], [-4.782, 0.739, 10.531], [-3.133, -1.778, 10.543], [-7.564, 1.315, 12.298], [-6.508, -2.266, 12.291], [-2.723, 4.17, 12.322], [-5.064, 0.345, 12.316], [-1.694, 0.788, 12.351], [-2.992, -1.705, 12.383], [-7.034, -0.476, 13.515], [-6.142, -4.38, 13.63], [-4.809, -2.053, 13.662], [-5.763, 1.884, 13.727], [-2.03, 2.613, 13.717], [-4.371, 4.235, 13.739], [-3.426, 0.252, 13.726], [-3.895, 2.251, 15.004], [-8.808, -0.864, 15.033], [-5.276, -0.089, 15.034], [-7.518, 1.478, 15.052], [-6.581, -2.442, 15.056], [-3.021, -1.63, 15.082], [-1.632, 0.673, 15.078], [-5.256, -0.091, 17.383], [-3.005, -1.644, 17.405], [-3.892, 2.244, 17.365], [-6.59, -2.422, 17.398], [-7.501, 1.463, 17.394], [-1.64, 0.689, 17.407], [-8.831, -0.872, 17.385], [-4.798, -2.035, 18.771], [-5.701, 1.855, 18.745], [-3.45, 0.298, 18.765], [-6.136, -4.368, 18.773], [-7.044, -0.48, 18.78], [-4.342, 4.19, 18.765], [-2.098, 2.632, 18.765], [-5.247, -0.09, 20.156], [-2.995, -1.653, 20.167], [-3.907, 2.248, 20.151], [-6.588, -2.437, 20.18], [-7.483, 1.469, 20.214], [-1.649, 0.687, 20.18], [-8.846, -0.848, 20.176]]}}], "notes_on_the_results": {"notes": ["at electron barriers under 0.21 eV the Fermi level is inside r²SCAN's own conduction band, whose electrons may hold the barrier up", "the search could add or remove atoms at the chemical potentials given, as if from a reservoir, and the interface energy includes what that gained; had the two crystals been their only source, with pure elements left over or the alloy's proportions shifted, the same cells would give 1.42 J/m², or less if those elements reacted in turn"]}, "run_times": ["structure search with the learned potential PET-MAD, 3 runs (138 to 190 atoms): 745 to 835 s each on 16 vCPUs (Intel Xeon).", "r²SCAN relaxation in our DFT code, 3 runs (138 to 190 atoms): 175 to 594 s each on 16 vCPUs (AMD EPYC).", "r²SCAN single point in our DFT code (138 atoms): 846 s on 16 vCPUs (AMD EPYC).", "r²SCAN single point in our DFT code, 2 runs (165 to 190 atoms): 119 to 152 s each on 16 vCPUs (AMD EPYC)."]}